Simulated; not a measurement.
{"formula": "K5PaSe5", "space_group": "C2/m", "property": "orbital make-up of the electronic states", "method": {"name": "r²SCAN+rVV10, with Löwdin's projections of the states", "program": "our DFT code", "known_error": "In our tests on 61 crystals, our DFT code and VASP agreed within 0.05 eV on a centre and 1 point on a share nine times in ten, but another choice of orbitals often changes a share by 10 to 60% of itself, and typically moves a centre by 0.1 eV, or by 0.3 for an early metal's d and 0.7 for a metal's p."}, "notes": ["Our DFT code projects the states on free atoms' orbitals, made orthogonal by Löwdin's method, and our own script averages over energy, so counts and shares are approximate.", "A shell's centre is the mean energy of the middle 80% of its filled states, over all its element's atoms, and its marks are the means around their 10% and 90% points. Its count includes its share of the bonds, so a formally empty shell has one too.", "Energies are from the valence-band top, and states are counted down to −12 eV, or −17 for K 3p, Pa 6d and Se 4p. A shell may have gaps between its marks, so its centre is a mean and needn't be a level. Weight in a distant band can pull a mark far out, and the centre too.", "In reality the 5f states of Pa are much changed by spin–orbit coupling and by correlation, which are left out, so their figures are only a rough guide.", "The shares of the highest filled and the lowest empty state are means over any states that are degenerate with them. Those within 0.3 eV can differ, since a flatter band nearby can outweigh that state.", "The rest of the states lies in shells that aren't named, such as most elements' outer s, or in no orbital, as between the atoms. Most metals' empty p shells aren't projected on, so their neighbours' counts and shares take in part of that weight.", "The d shell of Pa is wide enough to take in part of the neighbours' states, so its weight in the filled states can be too high.", "These states are calculated without spin–orbit coupling, which would split Se 4p.", "The remaining notes are on the crystal's structure and ground state.", "Few compounds of Pa have been made, so a missing competing phase is likelier than usual.", "The gap in r²SCAN+rVV10 is typically 20 to 30% too narrow, by our tests.", "With spin–orbit coupling a gap in r²SCAN+rVV10 is usually too narrow, so it needn't be nearer the real one than the gap without."], "values": {"filled_shells": {"K 3p": {"electrons_per_atom": 6.0, "centre_eV": -13.12, "lower_mark_eV": -13.4, "upper_mark_eV": -12.9}, "Pa 6d": {"electrons_per_atom": 2.7, "centre_eV": null, "lower_mark_eV": null, "upper_mark_eV": -1.2}, "Pa 5f": {"electrons_per_atom": 1.7, "centre_eV": -0.67, "lower_mark_eV": -1.5, "upper_mark_eV": -0.4}, "Se 4p": {"electrons_per_atom": 4.9, "centre_eV": -1.02, "lower_mark_eV": -2.0, "upper_mark_eV": -0.2}}, "shares_within_0.3_eV_of_the_valence_band_top_percent": {"Se 4p": 95, "Pa 5f": 2, "the rest": 3}, "shares_within_0.3_eV_of_the_conduction_band_bottom_percent": {"Pa 5f": 93, "Se 4p": 4, "Pa 6d": 1, "the rest": 2}, "shares_of_the_highest_filled_state_percent": {"Se 4p": 97, "the rest": 3}, "shares_of_the_lowest_empty_state_percent": {"Pa 5f": 99, "the rest": 1}}, "structure": {"cell": {"a": 14.913, "b": 6.094, "c": 8.846, "beta": 109.1}, "sites": [["K", "2a", 0, 0, 0], ["K", "4i", 0.3033, 0, 0.1825], ["K", "4i", 0.3242, 0, 0.6534], ["Pa", "2c", 0, 0, 0.5], ["Se", "2d", 0, 0.5, 0.5], ["Se", "4i", 0.1346, 0, 0.3513], ["Se", "4i", 0.1423, 0, 0.796]], "relaxed_in": "r²SCAN+rVV10", "starting_structure": "a calculated one from the Alexandria database"}, "ground_state": {"method": "r²SCAN+rVV10", "program": "our DFT code", "energy_above_hull_meV_per_atom": 45, "magnetic_order": "none"}, "notes_on_the_results": {"notes": ["Part of Pa 6d lies far down, among the s bands, which pull its lower mark down to −11.1 eV, and can pull its centre too, which comes out at −2.94 eV, so neither is given as a value.", "The highest energy at which K 3p holds most of the states is −12.88 eV, and the next band begins 1.30 eV above that."]}, "run_times": {"this_property": ["Our DFT code, r²SCAN+rVV10 single point with density of states (11 atoms, 75 k-points, 700-point k-mesh for the density of states): 67 s on 16 vCPUs (Intel Xeon)."]}}